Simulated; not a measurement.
{"formula": "Tl3Mn2VTe6", "space_group": "C2/m", "property": "orbital make-up of the electronic states", "method": {"name": "r²SCAN+rVV10, with Löwdin's projections of the states", "program": "our DFT code", "known_error": "In our tests on 61 crystals, our DFT code and VASP agreed within 0.05 eV on a centre and 1 point on a share nine times in ten, but another choice of orbitals often changes a share by 10 to 60% of itself, and typically moves a centre by 0.1 eV, or by 0.3 for an early metal's d and 0.7 for a metal's p."}, "notes": ["Our DFT code projects the states on free atoms' orbitals, made orthogonal by Löwdin's method, and our own script averages over energy, so counts and shares are approximate.", "A shell's centre is the mean energy of the middle 80% of its filled states, over all its element's atoms, and its marks are the means around their 10% and 90% points. Its count includes its share of the bonds, so a formally empty shell has one too.", "Energies are from the Fermi level, and states are counted down to −12 eV, or −17 for Tl 6s, Tl 6p, V 3d, Te 5s and Te 5p. A shell may have gaps between its marks, so its centre is a mean and needn't be a level. Weight in a distant band can pull a mark far out, and the centre too.", "Densities of states are of both spins, and are converged to about 5%, except beside narrow peaks and in dips. Those at the Fermi level are averaged over about 0.1 eV, so beside a steep edge they take in its tail.", "The rest of the states lies in shells that aren't named, such as most elements' outer s, or in no orbital, as between the atoms. Most metals' empty p shells aren't projected on, so their neighbours' counts and shares take in part of that weight.", "These states are calculated without spin–orbit coupling, which would split Te 5p and Tl 6p.", "The remaining notes are on the crystal's structure and ground state.", "r²SCAN+rVV10 can give a metal moments that are too large, or that the real one lacks, and can choose the wrong order."], "structure": {"cell": {"a": 7.164, "b": 12.425, "c": 7.965, "beta": 107.39}, "sites": [["Tl", "2a", 0, 0, 0], ["Tl", "4g", 0, 0.3355, 0], ["Mn", "4h", 0, 0.167, 0.5], ["V", "2d", 0, 0.5, 0.5], ["Te", "4i", 0.2326, 0, 0.693], ["Te", "8j", 0.2304, 0.3339, 0.697]], "relaxed_in": "r²SCAN+rVV10", "starting_structure": "a calculated one from the Alexandria database"}, "values": {"filled_shells": {"Tl 6s": {"electrons_per_atom": 1.8, "centre_eV": -5.28, "lower_mark_eV": -7.1, "upper_mark_eV": -1.5}, "Tl 6p": {"electrons_per_atom": 1.2, "centre_eV": null, "lower_mark_eV": null, "upper_mark_eV": -1.0}, "Mn 3d": {"electrons_per_atom": 5.4, "centre_eV": -3.5, "lower_mark_eV": -4.3, "upper_mark_eV": -1.7}, "V 3d": {"electrons_per_atom": 3.8, "centre_eV": -1.25, "lower_mark_eV": -3.3, "upper_mark_eV": -0.3}, "Te 5s": {"electrons_per_atom": 1.8, "centre_eV": -11.22, "lower_mark_eV": -12.2, "upper_mark_eV": -8.4}, "Te 5p": {"electrons_per_atom": 4.5, "centre_eV": -2.7, "lower_mark_eV": -5.2, "upper_mark_eV": -0.8}}, "states_at_the_fermi_level_per_eV_per_atom": 0.39, "mean_states_per_eV_per_atom_in_ranges_from_the_fermi_level": {"−1.5 to 0 eV": 0.58, "−0.3 to 0 eV": 0.46, "0 to 0.3 eV": 0.39, "0 to 1.5 eV": 0.23}, "shares_at_the_fermi_level_percent": {"Te 5p": 51, "V 3d": 22, "Mn 3d": 9, "Tl 6p": 9, "Tl 6s": 4, "Te 5s": 2, "the rest": 3}, "states_at_the_fermi_level_per_eV_per_atom_of_its_element": {"Tl 6s": 0.068, "Tl 6p": 0.13, "Mn 3d": 0.21, "V 3d": 1.04, "Te 5s": 0.013, "Te 5p": 0.4}}, "ground_state": {"method": "r²SCAN+rVV10", "program": "our DFT code", "energy_above_hull_meV_per_atom": 12, "magnetic_order": "ferromagnetic"}, "notes_on_the_results": {"notes": ["Part of Tl 6p lies far down, among the s bands, which pull its lower mark down to −11.5 eV, and can pull its centre too, which comes out at −4.79 eV, so neither is given as a value.", "Within 1.5 eV of the Fermi level the density of states, per eV and atom and averaged over about 0.1 eV, is highest (0.88) at the upper end of that range. Within 1.5 eV of the Fermi level it is lowest (0.021) at +1.10 eV."]}, "run_times": {"this_property": ["Our DFT code, r²SCAN+rVV10 single point with density of states (12 atoms, 180 k-points, 1,089-point k-mesh for the density of states, spin-polarised): 4.9 min on 16 vCPUs (Intel Xeon)."]}}